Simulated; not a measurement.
{"formula": "Mg0.625Cr0.375S", "space_group": "Fm-3m", "property": "random alloy", "of": {"alloy": "Mg1-xCrxS", "x": 0.375}, "method": {"name": "r²SCAN on a special quasirandom cell of 64 atoms, at 0 K and without the entropy of mixing", "program": "The DFT code, and icet 4.0 for the arrangement", "known_error": "We have no test on such alloys, and in our tests on eight alloys of two metals, the mixing energy missed the measured or fitted one by 17 meV per atom on average, and by 48 in Cu–Au."}, "notes": ["The cell's spins were started in the antiferromagnetic order that was found for CrS. No other start was tried, so a lower state may exist, and a real alloy's spins may be disordered. The mixing energy is taken from each end member's own lowest state, which for MgS has no moments.", "In our tests on metals, r²SCAN made strong magnets' moments 14% too large on average, and gave moments to many that have no magnetic order, which can also shift a mixing energy.", "Without a U, r²SCAN's gap in a compound with moments on an open d shell can be several times too narrow, or missing.", "The distances are means over each shared site's 6 nearest atoms.", "The formation energy is relative to hcp Mg, antiferromagnetic bcc Cr and orthorhombic S₈."], "values": {"mixing_energy_meV_per_atom": 43.1, "interaction_parameter_eV_per_shared_site": 0.368, "formation_energy_eV_per_atom": -1.34, "net_spin_moment_μB_per_atom": null, "mean_sizes_of_spin_moments_in_atomic_spheres_μB": {"Cr": 3.45}, "density_g_per_cm3": 3.22, "volume_Å3_per_atom": 17.22, "volume_above_vegards_law_percent": 1.1, "mean_nearest_neighbour_distances_Å": {"Mg–S": 2.59, "Cr–S": 2.57}}, "structure": {"cell": {"a": 5.165}, "sites": [[{"Mg": 0.625, "Cr": 0.375}, "4a", 0, 0, 0], ["S", "4b", 0.5, 0.5, 0.5]], "relaxed_in": "r²SCAN", "starting_structure": "one between the relaxed MgS and CrS, both begun in the structure of MgS, which is a measured one from the Crystallography Open Database"}, "ground_state": {"method": "r²SCAN", "program": "dft", "energy_above_hull_meV_per_atom": 45}, "notes_on_the_results": {"notes": ["The cell has no gap in r²SCAN, so HSE06 wasn't run.", "The mixing energy takes the end members on their usual meshes, and would be 42.5 meV per atom with them on the cell's own k-points. In our tests on small cells of metals, the k-points left errors of up to 4 meV per atom in the mixing energy.", "The cell's net moment of 0.12 μB per atom doesn't count as a value, since it depends on how this one arrangement shares the atoms between the two directions of spin.", "The structure is the supercell's average, in MgS's symmetry, and the atoms lie up to 0.15 Å from its sites. A learned potential took the relaxation's first steps, and DFT finished it."]}, "run_times": {"this_property": ["r²SCAN single point, 2 runs (2 atoms): 4 s (6×6×6 k-mesh, spin-polarised) and 5 s (1,024 k-points) on 4 vCPUs (Intel Xeon).", "r²SCAN relaxation (2 atoms, 6×6×6 k-mesh, 4 steps): 3 s on 4 vCPUs (Intel Xeon).", "r²SCAN single point with band energies, 3 runs (2 atoms, 6×6×6 k-mesh): from 3 s (bands at 18 k-points) to 4 s (bands at 68 k-points) on 4 vCPUs (Intel Xeon), summing to 10 s.", "The learned potential PET-OMat, first guess at the structure, which DFT may not use (2 atoms): 10 s on 4 vCPUs (AMD EPYC).", "r²SCAN single point, 9 runs: from 4 s (2 atoms, 12×12×12 k-mesh, spin-polarised, light settings) to 54 s (4 atoms, 1,920 k-points, spin-polarised) on 4 vCPUs, summing to 2.6 min.", "r²SCAN single point (64 atoms, 120 k-points, spin-polarised): 11 min on 16 vCPUs (Intel Xeon).", "r²SCAN relaxation, 3 runs (spin-polarised): from 11 s (2 atoms, 14×14×14 k-mesh, 6 steps) to 23 s (2 atoms, 19×19×19 k-mesh, 4 steps) on 4 vCPUs (Intel Xeon), summing to 54 s.", "r²SCAN relaxation, 3 runs (spin-polarised): from 7 s (4 atoms, 784 k-points, 6 steps) to 8.5 min (64 atoms, 36 k-points, 5 steps) on 16 vCPUs (Intel Xeon), summing to 8.8 min.", "r²SCAN single point with band energies, 6 runs (spin-polarised): from 9 s (4 atoms, 3,042 k-points, bands at 288 k-points) to 26 min (64 atoms, 120 k-points, bands at 157 k-points) on 16 vCPUs (Intel Xeon), summing to 84 min.", "The learned potential PET-OMat, relaxations of the shaken end members, with the choice of their supercell (64 atoms): 28 s on 4 vCPUs (AMD EPYC).", "icet and the learned potential PET-OMat, search for a special quasirandom structure, and its relaxation to start DFT from (64 atoms): 25 s on 4 vCPUs (AMD EPYC).", "r²SCAN relaxation, unconverged (64 atoms, 36 k-points, spin-polarised, 6 steps): 19 min on 16 vCPUs (Intel Xeon).", "Together these used 33 vCPU-hours.", "Its runs, timed or not, include those on its pure end members."]}}